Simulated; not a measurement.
{"formula": "Cu3Ni2RhO6", "space_group": "C2/m", "property": "plasma frequency and Fermi velocity", "method": {"name": "r²SCAN+U (U = 3 eV on Cu and 2.4 eV on Ni)", "program": "The DFT code and BoltzTraP2 26.3.1", "known_error": "In our tests on 28 metals, its plasma frequencies missed the measured ones by 13% in the median and were mostly too high, most of all in the magnets Fe and FeSn, at 1.7 and 2.6 times the measured."}, "notes": ["BoltzTraP2 interpolated the bands from 1208 irreducible k-points. The sums over the Fermi surface are at 300 K, without spin–orbit coupling. The plasma frequency is Drude's, unscreened. All electrons are taken to have one mean free path λ, which isn't calculated. Correlations that make electrons heavier are left out.", "These figures depend on the U, and this method can leave a real Mott insulator metallic.", "These are the figures of the magnetic order that is given, and can change much with that order.", "The remaining notes are on the crystal's structure and ground state.", "r²SCAN+U can choose the wrong magnetic order, or give one to a crystal that really has none."], "caution": "The crystal's structure or ground state is in some doubt; see the notes after the results.", "structure": {"cell": {"a": 5.184, "b": 9, "c": 5.959, "beta": 106.99}, "sites": [["Cu", "2a", 0, 0, 0], ["Cu", "4g", 0, 0.3422, 0], ["Ni", "4h", 0, 0.1667, 0.5], ["Rh", "2d", 0, 0.5, 0.5], ["O", "4i", 0.1099, 0, 0.3196], ["O", "8j", 0.1043, 0.3358, 0.32]], "relaxed_in": "r²SCAN+U (U = 3 eV on Cu and 2.4 eV on Ni)", "starting_structure": "a guess, made by putting other elements into another crystal's structure, and relaxing or resizing it with learned potentials"}, "values": {"plasma_frequency_eV": 1.98, "rms_fermi_velocity_1e5_m_per_s": 2.01, "resistivity_times_mean_free_path_1e-16_ohm_m2": 27.0, "lowest_plasma_frequency_eV": 1.76, "highest_plasma_frequency_eV": 2.16, "resistivity_times_mean_free_path_along_best_axis_1e-16_ohm_m2": 23.6, "resistivity_times_mean_free_path_along_worst_axis_1e-16_ohm_m2": 32.3, "spin_polarisation_of_current_percent": 100}, "ground_state": {"method": "r²SCAN+U", "program": "dft", "energy_above_hull_meV_per_atom": 49, "magnetic_order": "ferrimagnetic"}, "notes_on_the_results": {"notes": ["The plasma frequency is 2.16 eV at 4° from the normal to the bc plane, 2.00 along b and 1.76 at 4° from c, with a root mean square of 1.98.", "The resistivity times λ is 23.6 × 10⁻¹⁶ Ω m² at 4° from the normal to the bc plane, 26.3 along b and 32.3 at 4° from c, with a harmonic mean of 27.0.", "The mean plasma frequency is 1.98 eV for the majority spin and 0.00 eV for the minority spin, which add in squares. In these sums the two spins have 0.41 and 0.00 states per eV and atom. With one relaxation time, the current's spin polarisation is 100%, in favour of the majority spin.", "The remaining notes are on the crystal's structure and ground state.", "The crystal comes out as a metal with its U, which suits insulators: a U favours moments, and an order of charges or orbitals that would open a gap can be missed.", "The ground state leaves out spin–orbit coupling, which is strong on Rh, and can change or remove the moments, and with them the order and any gap."]}, "run_times": {"this_property": ["r²SCAN+U single point with band energies, 7 runs (12 atoms, 720 k-points, spin-polarised): from 34 s (bands at 160 k-points) to 58 s (bands at 462 k-points) on 16 vCPUs (AMD EPYC), summing to 5.6 min.", "BoltzTraP2, band interpolation and Boltzmann transport, 3 runs (12 atoms, 7 bands): from 4 s (160 irreducible k-points) to 10 s (1,208 irreducible k-points) on 4 vCPUs (AMD EPYC), summing to 18 s.", "Together these used 91 vCPU-minutes."]}}